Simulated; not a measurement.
{"about": "The threshold displacement energy is the least kinetic energy that one atom of a crystal has to be given for a defect to be left behind. It decides which ions and electrons damage the crystal in plasma etching, ion implantation and electron microscopy, and it depends strongly on the direction of the kick.", "case": "N off the threefold axes, bonded to 3 Si, in Si3N4 (β-Si₃N₄ structure), kicked in one direction (about 3° off the line of one of its bonds, away from that neighbour, 54° from pointing at a bonded neighbour)", "series": ["Displacing N off the threefold axes, bonded to 3 Si, in Si3N4 (β-Si₃N₄ structure), as the kick's direction (indexed in hexagonal axes) changes", "Displacing an atom X off the threefold axes, bonded to 3 A, in crystals A3X4 of the β-Si₃N₄ structure, with the kick's direction fixed (about 3° off the line of one of its bonds, away from that neighbour, 54° from pointing at a bonded neighbour), as the crystal changes"], "method": "Born–Oppenheimer molecular dynamics in r²SCAN, in VASP (plane waves to 400 eV, the PAW files Si_GW, N_GW_new, the Γ point alone, no spin, and Gaussian smearing of 0.1 eV), in a cell of 182 atoms at the lattice constants of r²SCAN. One atom of the relaxed crystal is given the kick, and our own velocity Verlet integrator moves the atoms on VASP's forces. Friction on the half of the atoms that lie farthest from the kick stands in for the rest of the crystal. A trajectory ends once every atom is back on a site of its own element, though not necessarily its first one, or once the damage has stopped changing. What is left is then relaxed, and counts as damage if an atom is still out of place and the cell lies over 0.5 eV above the perfect one. The kick is raised in strides of 20%, or more while no atom gets far, and the first stride that leaves damage is halved. Where an atom first went over 1.8 bonds and came back, at under two thirds of the threshold, the kicks 9.5% on either side are tried too.", "limits": "The nuclei are classical and start at rest, with no thermal or zero-point motion, which would blur the threshold. The electrons stay in their lowest state without spin, so excited states and doping play no part. The cell as a whole is neutral, though a vacancy and an interstitial in it can take opposite charges. Damage counts as lasting if it's still there at the end, however small the barrier to its healing, so much of it may not survive at room temperature. A stronger kick doesn't always leave more damage, and a narrow window of damage can be missed between the kicks that were tried, or below them.", "tests_of_the_method": "The cell's size, the friction and the rules for ending a trajectory were tested without DFT, on 180 thresholds in eight classical models of Si, diamond, SiC, GaN, CdTe, quartz and MgO, against longer runs in cells of about 4,000 atoms with no friction, and with the damage relaxed in both. Of the thresholds for any damage, 60% were the same and 86% within 20%, but 8% differed by over a factor of 1.5, and those for a vacancy and an interstitial did about as well. In the same models a search in steps of 9.5% found a lower window of damage in a tenth of the cases, a median 30% lower. The PAW files' errors at short range are from two free atoms' energy in r²SCAN, in VASP at 400 eV, less that with all electrons, in PySCF. Of 24 relaxed vacancy–interstitial pairs that were drawn at random (in Al2O3, AlN, GaAs, Ge, MgO, Si3N4, SiC, SiGe, SiO2), and run for 0.5 ps at about 250 K, 24 lasted. ", "lab_check": "In crystals of this sort these thresholds haven't been checked against measurements. In oxides, the same method's least thresholds for O came out 60% and 72% under two measured ones.", "crystal_in_r²SCAN": {"name": "Si3N4 (β-Si₃N₄ structure)", "axes_in_which_directions_are_indexed_Å": {"a": [7.602, 0.0, 0.0], "b": [-3.801, 6.584, 0.0], "c": [0.0, 0.0, 2.905]}, "volume_per_atom_Å³": 10.39, "masses_Da": {"Si": 28.08, "N": 14.01}, "shortest_distance_between_the_supercell's_images_Å": 13.2, "the_struck_atom's_bonds_Å": {"Si": [1.73, 1.74, 1.74]}, "the_struck_atom's_Bader_charge": -2.31, "mean_Bader_charges": {"Si": 3.08, "N": -2.31}}, "direction": {"name": "about 3° off the line of one of its bonds, away from that neighbour, 54° from pointing at a bonded neighbour", "unit_vector": [0.088, 0.995, -0.049], "atoms_near_its_line": [{"element": "Si", "ahead_Å": 0.88, "aside_Å": 1.5}, {"element": "Si", "ahead_Å": 1.02, "aside_Å": 1.41}, {"element": "Si", "ahead_Å": 3.86, "aside_Å": 1.53}, {"element": "N", "ahead_Å": 4.22, "aside_Å": 0.21}]}, "threshold_displacement_energy_in_r²SCAN": {"for_any_lasting_damage": {"eV": 19.7, "between_eV": [18.8, 20.6]}, "for_a_vacancy_and_an_interstitial": {"eV": 19.7, "between_eV": [18.8, 20.6]}, "about": "Each is the middle of the two kicks that it lies between. The second needs an empty site: one that is left over when as many sites as possible are each given an atom of their own, within 0.8 of their shortest bond, or 0.65 for an atom of another element that has a nearer site. The second is usually sought up to three times the first, or 153 eV. The first also counts switched bonds and swapped atoms, if they cost over 0.5 eV. Either counts damage among any of the crystal's elements, and not only the struck one."}, "kicks_tried_in_r²SCAN": [{"kick_eV": 11.9, "outcome": "no damage: the crystal healed", "farthest_move_of_the_struck_atom_Å": 1.3, "most_kinetic_energy_of_another_atom_eV": 1.1, "fs": 59, "steps": 31, "drift_in_energy_as_percent_of_the_kick": 0.4}, {"kick_eV": 14.3, "outcome": "no damage: the crystal healed", "farthest_move_of_the_struck_atom_Å": 1.59, "most_kinetic_energy_of_another_atom_eV": 1.3, "fs": 66, "steps": 36, "drift_in_energy_as_percent_of_the_kick": 0.4}, {"kick_eV": 17.2, "outcome": "no damage: the crystal healed", "farthest_move_of_the_struck_atom_Å": 2.02, "most_kinetic_energy_of_another_atom_eV": 1.4, "fs": 78, "steps": 45, "drift_in_energy_as_percent_of_the_kick": 0.6}, {"kick_eV": 18.8, "outcome": "no damage: the crystal healed", "farthest_move_of_the_struck_atom_Å": 2.3, "most_kinetic_energy_of_another_atom_eV": 1.5, "fs": 91, "steps": 57, "drift_in_energy_as_percent_of_the_kick": 0.2}, {"kick_eV": 20.6, "outcome": "damage (empty sites: 1 N; atoms between sites or sharing one: 1 N)", "farthest_move_of_the_struck_atom_Å": 4.33, "most_kinetic_energy_of_another_atom_eV": 1.4, "stored_energy_eV": 10.34, "fs": 248, "steps": 91, "drift_in_energy_as_percent_of_the_kick": 1.0}], "course_of_the_weakest_damaging_kick_in_r²SCAN": {"kick_eV": 20.6, "columns": ["fs", "the struck atom's distance from its site, Å", "its kinetic energy, eV", "the cell's potential energy, eV"], "rows": [[2.72, 0.45, 17.66, 2.95], [3.44, 0.56, 16.37, 4.21], [5.79, 0.89, 12.44, 7.73], [8.5, 1.22, 9.38, 9.94], [11.61, 1.54, 7.14, 11.59], [17.96, 2.09, 3.58, 15.05], [25.78, 2.51, 1.54, 15.75], [38.85, 3.19, 2.2, 15.83], [59.57, 3.72, 0.25, 15.13], [87.08, 4.33, 0.21, 15.91], [132.52, 3.76, 0.16, 14.41], [195.56, 3.62, 0.03, 14.26]], "highest_potential_energy": {"eV": 16.56, "as_percent_of_the_kick": 80, "fs": 43.1, "the_struck_atom's_distance_from_its_site_Å": 3.4}, "most_kinetic_energy_of_another_atom": {"element": "N", "eV": 1.42, "fs": 48.6}, "closest_approaches_Å": {"N–N": 1.4, "N–Si": 1.45, "Si–Si": 2.64}, "error_of_the_PAW_files_for_two_free_atoms_that_close_as_percent_of_the_kick": {"N–N": 0.1, "N–Si": 0.1}}, "what_it_leaves_in_r²SCAN": {"kick_eV": 20.6, "the_struck_atom_ends": "on another site of its own element, 3.9 Å from its start", "empty_sites": [{"element": "N", "from_the_struck_atom's_site_Å": 0.0}], "atoms_out_of_place": 1, "those_atoms": [{"atom": "another N (number 12)", "moved_Å": 1.25, "nearest_site": "N", "from_that_site_Å": 1.25, "from_the_nearest_empty_site_or_its_periodic_image_Å": 5.4, "neighbours_Å": [["N", 1.64], ["Si", 1.74], ["Si", 1.78]]}], "atoms_that_took_a_like_atom's_site": 1, "stored_energy_eV": 10.34, "stored_as_percent_of_the_kick": 50}, "energies_by_method": {"about": "Single points in VASP, without spin, on the r²SCAN structures from the kick of 20.6 eV, each less the perfect cell's energy in the same method. They show how far the methods agree on the energies behind the threshold, and aren't thresholds themselves.", "potential_energy_of_its_highest_frame": {"r²SCAN": {"eV": 16.55}, "PBEsol": {"eV": 15.22, "percent_over_r²SCAN": -8.0}, "RPBE": {"eV": 15.61, "percent_over_r²SCAN": -5.7}, "HSE06": {"eV": 16.47, "percent_over_r²SCAN": -0.5}, "with_other_settings": {"r²SCAN on four k-points": {"eV": 16.56, "percent_over_r²SCAN": 0.1}, "r²SCAN at 900 eV, with the PAW files Si_GW, N_h_GW": {"eV": 16.57, "percent_over_r²SCAN": 0.1}}, "the_methods_agree_on_its_sign": true}, "energy_stored_in_the_relaxed_damage": {"r²SCAN": {"eV": 10.34}, "PBEsol": {"eV": 9.52, "percent_over_r²SCAN": -7.9}, "RPBE": {"eV": 9.6, "percent_over_r²SCAN": -7.2}, "HSE06": {"eV": 10.39, "percent_over_r²SCAN": 0.4}, "with_other_settings": {"r²SCAN on four k-points": {"eV": 10.35, "percent_over_r²SCAN": 0.1}, "r²SCAN at 900 eV, with the PAW files Si_GW, N_h_GW": {"eV": 10.35, "percent_over_r²SCAN": 0.0}}, "the_methods_agree_on_its_sign": true}, "spin": "In r²SCAN, a start from parallel moments on the atoms around the damage finds no lower state with spin."}, "projectiles_from_r²SCAN's_threshold_for_any_damage": {"about": "The least energy with which each could hand a free atom of this element 19.7 eV, in one head-on collision. These aren't a real ion's thresholds: it loses energy on its way in and pushes on several atoms at once, but in a compound can hand on more by way of another element's atom.", "ions_eV": {"H": 78.6, "He": 28.5, "B": 20.0, "F": 20.2, "Ar": 25.6, "As": 37.1, "Xe": 56.5}, "electron_keV": 113.0}, "structures": {"about": "Lengths are in Å, positions are Cartesian, and atoms are counted from 0.", "primitive_cell": {"symbols": ["Si", "Si", "Si", "Si", "Si", "Si", "N", "N", "N", "N", "N", "N", "N", "N"], "cell": [[7.6021, 0.0, 0.0], [-3.8011, 6.5836, 0.0], [0.0, 0.0, 2.9051]], "positions": [[-1.592, 5.0628, 2.1788], [5.3931, 1.5208, 0.7263], [3.5885, 3.9102, 0.7263], [0.2125, 2.6735, 2.1788], [1.3795, 5.431, 2.1788], [2.4215, 1.1527, 0.7263], [0.0, 4.3891, 2.1788], [3.8011, 2.1945, 0.7263], [2.3935, 0.2036, 2.1788], [1.4075, 6.38, 0.7263], [-2.428, 4.6126, 0.7263], [6.229, 1.9711, 2.1788], [2.7806, 4.409, 2.1788], [1.0204, 2.1746, 0.7263]]}, "struck_atom_of_the_primitive_cell": 8, "supercell_in_primitive_vectors": [[2, 1, 0], [1, -1, 1], [1, 0, -4]], "struck_atom_of_the_supercell": {"number": 8, "starts_at": [2.394, 0.204, 2.179]}, "supercell_after_the_kick_of_20.6_eV": {"symbols": ["Si", "Si", "Si", "Si", "Si", "Si", "N", "N", "N", "N", "N", "N", "N", "N", "Si", "Si", "Si", "Si", "Si", "Si", "N", "N", "N", "N", "N", "N", "N", "N", "Si", "Si", "Si", "Si", "Si", "Si", "N", "N", "N", "N", "N", "N", "N", "N", "Si", "Si", "Si", "Si", "Si", "Si", "N", "N", "N", "N", "N", "N", "N", "N", "Si", "Si", "Si", "Si", "Si", "Si", "N", "N", "N", "N", "N", "N", "N", "N", "Si", "Si", "Si", "Si", "Si", "Si", "N", "N", "N", "N", "N", "N", "N", "N", "Si", "Si", "Si", "Si", "Si", "Si", "N", "N", "N", "N", "N", "N", "N", "N", "Si", "Si", "Si", "Si", "Si", "Si", "N", "N", "N", "N", "N", "N", "N", "N", "Si", "Si", "Si", "Si", "Si", "Si", "N", "N", "N", "N", "N", "N", "N", "N", "Si", "Si", "Si", "Si", "Si", "Si", "N", "N", "N", "N", "N", "N", "N", "N", "Si", "Si", "Si", "Si", "Si", "Si", "N", "N", "N", "N", "N", "N", "N", "N", "Si", "Si", "Si", "Si", "Si", "Si", "N", "N", "N", "N", "N", "N", "N", "N", "Si", "Si", "Si", "Si", "Si", "Si", "N", "N", "N", "N", "N", "N", "N", "N"], "cell": [[11.4032, 6.5836, 0.0], [11.4032, -6.5836, 2.9051], [7.6021, 0.0, -11.6204]], "positions": [[-1.56, 5.07, 2.17], [5.39, 1.56, 0.73], [3.58, 4.11, 0.78], [0.22, 2.71, 2.18], [1.46, 5.52, 2.12], [2.45, 1.25, 0.67], [0.04, 4.42, 2.15], [3.81, 2.26, 0.72], [2.69, 4.07, 2.36], [1.12, 6.46, 0.63], [-2.43, 4.61, 0.72], [6.24, 1.95, 2.19], [3.16, 5.53, 1.77], [1.0, 2.14, 0.73], [6.02, 5.05, -6.55], [13.04, 1.47, -7.98], [11.23, 3.8, -7.87], [7.82, 2.64, -6.54], [8.99, 5.41, -6.55], [10.03, 1.1, -8.0], [7.61, 4.36, -6.55], [11.43, 2.08, -7.93], [9.99, 0.18, -6.52], [8.97, 6.38, -7.97], [5.19, 4.6, -8.0], [13.85, 1.95, -6.53], [10.39, 4.37, -6.48], [8.62, 2.1, -8.01], [6.01, 5.06, -3.63], [13.01, 1.5, -5.08], [11.2, 3.9, -5.03], [7.82, 2.67, -3.64], [8.99, 5.43, -3.63], [10.03, 1.15, -5.08], [7.6, 4.39, -3.64], [11.42, 2.18, -5.07], [10.0, 0.2, -3.63], [9.02, 6.37, -5.09], [5.18, 4.6, -5.09], [13.84, 1.97, -3.63], [10.39, 4.41, -3.6], [8.63, 2.16, -5.09], [6.04, 5.04, -0.73], [13.0, 1.52, -2.18], [11.2, 3.91, -2.15], [7.82, 2.68, -0.73], [8.99, 5.44, -0.73], [10.03, 1.15, -2.18], [7.63, 4.39, -0.75], [11.41, 2.2, -2.17], [9.99, 0.21, -0.72], [9.01, 6.38, -2.18], [5.18, 4.61, -2.18], [13.83, 1.99, -0.73], [10.4, 4.43, -0.71], [8.63, 2.18, -2.18], [5.99, 5.05, 2.18], [12.99, 1.53, 0.71], [11.18, 3.93, 0.75], [7.82, 2.68, 2.19], [8.96, 5.45, 2.18], [10.02, 1.17, 0.73], [7.6, 4.39, 2.2], [11.4, 2.22, 0.73], [9.95, 0.22, 2.17], [9.0, 6.39, 0.73], [5.28, 4.49, 0.7], [13.81, 2.0, 2.17], [10.37, 4.45, 2.18], [8.63, 2.2, 0.73], [13.61, 5.05, -6.52], [20.54, 1.54, -8.02], [18.76, 3.95, -7.98], [15.43, 2.68, -6.53], [16.57, 5.44, -6.53], [17.63, 1.16, -7.99], [15.2, 4.39, -6.52], [18.97, 2.26, -7.99], [17.57, 0.22, -6.54], [16.61, 6.39, -7.98], [12.78, 4.56, -7.96], [21.4, 1.97, -6.56], [17.98, 4.44, -6.52], [16.23, 2.19, -7.98], [13.62, 5.07, -3.62], [20.58, 1.51, -5.09], [18.79, 3.91, -5.08], [15.42, 2.68, -3.63], [16.58, 5.44, -3.62], [17.62, 1.15, -5.08], [15.21, 4.39, -3.61], [19.0, 2.2, -5.08], [17.59, 0.2, -3.63], [16.6, 6.38, -5.07], [12.78, 4.61, -5.06], [21.43, 1.97, -3.64], [17.98, 4.41, -3.62], [16.23, 2.19, -5.07], [13.62, 5.09, -0.71], [20.59, 1.51, -2.19], [18.79, 3.91, -2.18], [15.42, 2.68, -0.73], [16.58, 5.44, -0.72], [17.62, 1.15, -2.18], [15.2, 4.4, -0.71], [19.0, 2.19, -2.18], [17.58, 0.2, -0.72], [16.61, 6.39, -2.17], [12.78, 4.63, -2.16], [21.43, 1.97, -0.73], [17.98, 4.41, -0.72], [16.22, 2.18, -2.17], [13.62, 5.05, 2.2], [20.59, 1.52, 0.72], [18.79, 3.9, 0.72], [15.41, 2.68, 2.18], [16.62, 5.44, 2.17], [17.61, 1.15, 0.73], [15.21, 4.42, 2.18], [19.0, 2.19, 0.72], [17.58, 0.19, 2.18], [16.59, 6.4, 0.73], [12.77, 4.69, 0.76], [21.42, 1.96, 2.17], [17.99, 4.4, 2.17], [16.22, 2.19, 0.73], [21.22, 5.05, -6.51], [28.2, 1.53, -7.99], [26.4, 3.91, -7.99], [22.99, 2.64, -6.54], [24.19, 5.4, -6.53], [25.22, 1.14, -7.99], [22.8, 4.36, -6.54], [26.6, 2.19, -7.99], [25.19, 0.19, -6.54], [24.23, 6.34, -7.99], [20.36, 4.66, -7.99], [29.04, 1.99, -6.54], [25.59, 4.4, -6.54], [23.82, 2.18, -8.0], [21.22, 5.06, -3.62], [28.2, 1.53, -5.09], [26.41, 3.91, -5.09], [23.01, 2.67, -3.64], [24.19, 5.42, -3.64], [25.22, 1.14, -5.09], [22.81, 4.38, -3.63], [26.6, 2.19, -5.09], [25.19, 0.2, -3.63], [24.21, 6.36, -5.09], [20.38, 4.6, -5.07], [29.04, 1.96, -3.63], [25.6, 4.41, -3.64], [23.81, 2.16, -5.09], [21.21, 5.07, -0.73], [28.2, 1.52, -2.18], [26.4, 3.91, -2.18], [23.01, 2.67, -0.73], [24.19, 5.43, -0.74], [25.22, 1.15, -2.18], [22.8, 4.39, -0.74], [26.61, 2.19, -2.18], [25.2, 0.21, -0.73], [24.22, 6.38, -2.19], [20.37, 4.61, -2.17], [29.04, 1.97, -0.73], [25.59, 4.41, -0.73], [23.82, 2.17, -2.18], [21.2, 5.07, 2.17], [28.2, 1.53, 0.73], [26.39, 3.93, 0.74], [23.0, 2.67, 2.16], [24.14, 5.46, 2.16], [25.23, 1.17, 0.71], [22.78, 4.38, 2.15], [26.61, 2.21, 0.73], [25.22, 0.23, 2.18], [24.19, 6.39, 0.69], [20.37, 4.61, 0.72], [29.05, 1.96, 2.18], [25.55, 4.44, 2.17], [23.82, 2.17, 0.72]]}}, "run_times": ["r²SCAN relaxation of the crystal's own cell in VASP (14 atoms): 129 s on 16 vCPUs (Intel Xeon).", "r²SCAN relaxation in VASP (182 atoms): 429 s on 32 vCPUs (AMD EPYC).", "a leg of a r²SCAN trajectory in VASP, 7 runs (182 atoms): 734 to 3,750 s each on 32 vCPUs (AMD EPYC, Intel Xeon).", "r²SCAN relaxation after a trajectory, in VASP (182 atoms): 997 s on 32 vCPUs (AMD EPYC).", "single points in VASP (r²SCAN, PBEsol, RPBE), 3 runs (182 atoms): 187 to 2,126 s each on 32 vCPUs (AMD EPYC, Intel Xeon).", "single point in VASP (r²SCAN), 7 runs (182 atoms): 313 to 773 s each on 32 vCPUs (AMD EPYC).", "single points in VASP (r²SCAN, HSE06), 3 runs (182 atoms): 1,268 to 1,504 s each on 32 vCPUs (AMD EPYC).", "r²SCAN single point in VASP, with Bader's charges by critic2 (182 atoms): 214 s on 32 vCPUs (AMD EPYC)."]}